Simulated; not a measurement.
{"formula": "CeMgInBr6", "space_group": "P-31c", "property": "band gap", "method": {"name": "HSE06, without phonons or spin–orbit coupling", "program": "dft", "known_error": "We have no test on such magnets, and in our tests on 44 magnetic insulators of 3d metals HSE06 missed the measured gap by 0.7 eV on average."}, "notes": ["HSE06 with spin–orbit coupling isn't set up here for magnets.", "Spin–orbit coupling, which is left out, splits a partly filled f shell, and may change this gap markedly.", "The remaining notes are on the crystal's structure and ground state.", "r²SCAN+U can choose the wrong magnetic order, or give one to a crystal that really has none."], "caution": "The crystal's structure or ground state is in some doubt; see the notes after the results.", "structure": {"cell": {"a": 7.287, "c": 14.1}, "sites": [["Ce", "2c", "1/3", "2/3", 0.25], ["Mg", "2d", "2/3", "1/3", 0.25], ["In", "2b", 0, 0, 0], ["Br", "12i", 0.024, 0.3787, 0.6371]], "relaxed_in": "r²SCAN+U (U = 1 eV on Ce)", "starting_structure": "a calculated one from the Alexandria database"}, "values": {"band_gap_eV": 3.84, "gap_type": "direct", "valence_top_at": "Γ", "conduction_bottom_at": "Γ", "least_direct_gap_eV": 3.84, "band_gap_with_spin_orbit_eV": null, "sizes_of_the_largest_moments_within_atomic_spheres_μB": {"Ce": 0.99}}, "ground_state": {"method": "r²SCAN+U", "program": "dft", "energy_above_hull_meV_per_atom": 42, "band_gap_eV": 2.11, "magnetic_order": "ferromagnetic", "kind_of_order_is_decided_in_this_method": false}, "notes_on_the_results": {"notes": ["Both edges belong to the majority spin.", "The conduction bands are as low at M, to within 0.01 eV.", "The remaining notes are on the crystal's structure and ground state.", "The magnetic order is undecided, since the lowest states are too close to rank with confidence. The spins lie 7.3 Å or more apart and hardly couple, so they would be paramagnetic at all but the lowest temperatures."]}, "run_times": {"this_property": ["HSE06 single point with band energies (18 atoms, 12 k-points, bands at 2 k-points, spin-polarised): 4.2 min on 16 vCPUs (Intel Xeon)."]}}